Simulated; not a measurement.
{"formula": "KTl4F5", "space_group": "I4/m", "property": "spin–orbit splittings at the band edges", "method": {"name": "r²SCAN with spin–orbit coupling", "program": "dft", "known_error": "In our tests on 11 semiconductors with no atom heavier than tellurium, r²SCAN's split-off energies were typically 5% under the measured ones (in Carrier and Wei, arXiv:cond-mat/0403409), while its gaps are usually too narrow, and its spin splittings have had only one test against measurement (Sakano et al., arXiv:1205.3005)."}, "notes": ["The bands, and so the gap, were made self-consistent with spin–orbit coupling, with no atom moved.", "The crystal has an inversion, which with time reversal keeps every level twofold, so no band's spins are split.", "Coordinates of k are in the reciprocal axes of the conventional cell.", "The remaining notes are on the crystal's structure and ground state.", "Without spin–orbit coupling, the gap in r²SCAN of a halide of Tl or Pb is typically about 10% too narrow.", "With spin–orbit coupling a gap in r²SCAN is usually too narrow, so it needn't be nearer the real one than the gap without."], "values": {"r²SCAN_gap_without_the_coupling_eV": 3.35, "r²SCAN_gap_with_the_coupling_eV": 3.2, "valence_top_at": "near k = (0, 0, 0.4)", "conduction_bottom_at": "Γ", "valence_spin_splitting_meV": 0, "valence_spin_splitting_coefficient_α_eV_Å": 0, "conduction_spin_splitting_meV": 0, "conduction_spin_splitting_coefficient_α_eV_Å": 0}, "structure": {"cell": {"a": 9.09, "c": 5.169}, "sites": [["K", "2a", 0, 0, 0], ["Tl", "8h", 0.2038, 0.4114, 0], ["F", "2b", 0, 0, 0.5], ["F", "8h", 0.1456, 0.7548, 0]], "relaxed_in": "r²SCAN", "starting_structure": "a calculated one from the Alexandria database"}, "ground_state": {"method": "r²SCAN", "program": "dft", "energy_above_hull_meV_per_atom": 37, "magnetic_order": "none"}, "notes_on_the_results": {"notes": ["Without the coupling, neither edge is a threefold level that lies clear of the other bands, so no split-off energy is given."]}, "run_times": {"this_property": ["r²SCAN+SOC single point with band energies (10 atoms, 45 k-points, with a search for the band edges over many further k-points): 11 s on 16 vCPUs (Intel Xeon)."]}}